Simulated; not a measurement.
{"formula": "CaPtCd2", "space_group": "Pnma", "property": "relaxed structure and formation energy", "method": {"name": "r²SCAN", "program": "our DFT code", "known_error": "On alloys and other crystals with few anions or none in our tests, it missed measured formation enthalpies by 0.05 eV per atom and volumes by 1.5% on average. Its competing phases and elements may have used any of our builds. Put on one zero, their energies agreed within 0.13 meV per atom in nine of ten, but about one magnetic run in fifty ended in another state."}, "notes": ["A learned potential took the relaxation's first steps, and DFT finished it. No distortion of lower symmetry was looked for, except any that an order of spins or orbitals brings, so the crystal may be unstable against one.", "The values with spin–orbit coupling rest on a further run, with no atom moved. All the others leave it out. In our tests on six compounds, our DFT code and VASP differed by 0.01 eV per atom on average in the coupling's effect on the formation energy.", "The hull is built from a list of measured and predicted phases of these elements, in the same method. Most of those were relaxed by a learned potential and then loosely by DFT, which in a few left the potential's cell as it was.", "In our tests the cohesive energies of 22 transition metals missed by 0.4 eV per atom on average, and a compound carries its elements' errors in proportion.", "The states at the Fermi level are averaged over about 0.1 eV.", "The formation energy is relative to fcc Ca, fcc Pt and hcp Cd."], "values": {"formation_energy_eV_per_atom": -0.62, "energy_above_hull_meV_per_atom": 7, "cohesive_energy_eV_per_atom": 3.1, "band_gap_eV": 0.0, "states_at_fermi_level_per_eV_per_atom": 0.46, "unenhanced_sommerfeld_coefficient_mJ_per_K2_per_mol_of_atoms": 1.08, "density_g_per_cm3": 8.53, "volume_Å3_per_atom": 22.39, "magnetic_order": "none", "formation_energy_with_spin_orbit_eV_per_atom": -0.6, "band_gap_with_spin_orbit_eV": 0.0, "states_at_fermi_level_with_spin_orbit_per_eV_per_atom": 0.45, "dimensions_of_bonding": 3, "is_polar": false, "nearest_neighbours_Å": {"Pt–Cd": 2.77, "Ca–Pt": 2.96}, "neighbours": {"Ca": "3 Pt (1 at 2.96, 1 at 2.97 and 1 at 3.08 Å) and 10 Cd at 3.36 to 3.47 Å", "Pt": "6 Cd (2 at 2.77, 2 at 2.79 and 2 at 2.83 Å) and 3 Ca (1 at 2.96, 1 at 2.97 and 1 at 3.08 Å)", "Cd": "3 Pt (1 at 2.77, 1 at 2.79 and 1 at 2.83 Å), 4 Cd (1 at 3.08, 2 at 3.16 and 1 at 3.18 Å) and 5 Ca at 3.36 to 3.47 Å [distorted anticuboctahedron]"}, "lowest_mixture_of_other_formulas": [{"formula": "CaPtCd", "space_group": "Pnma", "share_of_atoms": 0.662, "formation_energy_eV_per_atom": -0.793, "structure_is_from": "the Materials Project"}, {"formula": "Ca2Cd11", "space_group": "Pm-3", "share_of_atoms": 0.191, "formation_energy_eV_per_atom": -0.228, "structure_is_by_analogy": true}, {"formula": "PtCd4", "space_group": "Im-3m", "share_of_atoms": 0.147, "formation_energy_eV_per_atom": -0.263, "structure_is_by_analogy": true}], "energy_above_that_mixture_meV_per_atom": -12}, "structure": {"cell": {"a": 7.96, "b": 8.172, "c": 5.507}, "sites": [["Ca", "4c", 0.0335, 0.25, 0.0979], ["Pt", "4c", 0.3773, 0.25, 0.891], ["Cd", "8d", 0.1715, 0.0553, 0.5997]], "relaxed_in": "r²SCAN", "before_relaxation": {"source": "a calculated one from the Materials Cloud three-dimensional crystals database, as copied in the data set Massive Atomic Diversity", "space_group": "Pnma", "cell": {"a": 7.876, "b": 8.121, "c": 5.443}, "sites": [["Ca", "4c", 0.0338, 0.25, 0.0991], ["Pt", "4c", 0.378, 0.25, 0.8885], ["Cd", "8d", 0.1722, 0.0547, 0.5984]]}}, "notes_on_the_results": {"notes": ["The crystal lies 7 meV per atom above another structure of this formula, one built by analogy with a form of BaPtCd₂, in space group Cmcm. That structure has a formation energy of −0.626 eV per atom and 22.2 Å³ per atom, and is listed with 8 atoms in its primitive cell. On its own mesh of k-points, that structure's gap is zero in r²SCAN.", "The relaxed crystal is itself among the listed phases, one built by analogy with a form of CaPdCd₂.", "No lower state came from starting with parallel or opposed spins."]}, "run_times": {"relaxation_and_ground_state": ["Our DFT code, r²SCAN single point (16 atoms, 24 k-points, spin-polarised): 8 s on 16 vCPUs (AMD EPYC).", "Our DFT code, r²SCAN single point, 11 runs: from 15 s (16 atoms, 90 k-points, light settings) to 3.2 min (32 atoms, 64 k-points, spin-polarised, light settings) on 4 vCPUs, summing to 12 min.", "Our DFT code, r²SCAN relaxation (16 atoms, 120 k-points, 5 steps): 17 s on 16 vCPUs (AMD EPYC).", "Our DFT code, r²SCAN single point with band energies (16 atoms, 128 k-points, bands at 132 k-points): 81 s on 4 vCPUs (Intel Xeon 6975P-C).", "Our DFT code, r²SCAN single point with density of states (16 atoms, 54 k-points, 432-point k-mesh for the density of states): 47 s on 4 vCPUs (Intel Xeon Platinum 8488C).", "Our DFT code, r²SCAN+SOC single point with density of states (16 atoms, 54 k-points, 432-point k-mesh for the density of states): 42 s on 16 vCPUs (Intel Xeon 6975P-C).", "Together these used 74 vCPU-minutes."]}}